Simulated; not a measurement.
{"formula": "N2H9InP2O8", "space_group": "Fdd2", "property": "Bader charges", "method": {"name": "r²SCAN, with Bader's analysis of the density", "program": "our DFT code", "known_error": "In our tests on over 100 crystals, our DFT code's and VASP's mean charges of an element differed by 0.01 e in the median, and by about 0.3 e at most, in perchlorates, where our DFT code's match a calculation with all the electrons."}, "notes": ["Sites are numbered by element in the order of the structure's list, and are given only where an element's atoms differ by 0.05 e or more.", "A Bader charge is not an oxidation state: in a salt it's usually smaller, and in an alloy it also counts how the atoms share the space.", "Our own script averages the atoms' charges, and gives any maximum of the density on a bond between two like atoms of a non-metal or metalloid to those atoms.", "The remaining notes are on the crystal's structure and ground state.", "The gap in r²SCAN is typically 20 to 30% too narrow, by our tests."], "values": {"mean_charges_e": {"N": -1.21, "H": 0.52, "In": 2.15, "P": 3.88, "O": -1.53}, "charges_of_unlike_sites_e": {"H1": 0.65, "H2": 0.5, "H3": 0.5, "H4": 0.5, "H5": 0.53}, "mean_basin_volumes_Å3": {"N": 15.6, "H": 2.2, "In": 11.3, "P": 2.8, "O": 16.0}}, "structure": {"cell": {"a": 9.055, "b": 17.662, "c": 9.842}, "sites": [["N", "16b", 0.0759, 0.101, 0], ["H", "8a", 0, 0, 0.7196], ["H", "16b", 0.0233, 0.3743, 0.5242], ["H", "16b", 0.0739, 0.0763, 0.905], ["H", "16b", 0.1606, 0.1395, -0.0059], ["H", "16b", 0.1474, 0.3107, 0.3232], ["In", "8a", 0, 0, 0.3567], ["P", "16b", 0.0339, 0.2989, 0.8758], ["O", "16b", 0.019, 0.1218, 0.3393], ["O", "16b", 0.0775, 0.2522, 0.751], ["O", "16b", 0.0806, 0.0538, 0.7248], ["O", "16b", 0.0905, 0.247, 0.4444]], "relaxed_in": "r²SCAN", "starting_structure": "a calculated one from the Materials Project"}, "ground_state": {"method": "r²SCAN", "program": "our DFT code", "energy_above_hull_meV_per_atom": 0, "magnetic_order": "none"}, "run_times": {"this_property": ["Our DFT code, r²SCAN single point with Bader charges (44 atoms, 135 k-points): 29 s on 16 vCPUs (AMD EPYC)."]}}